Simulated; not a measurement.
{"material": "amorphous P₁₅Si₅Te₅₀S₃₀", "nominal_atomic_percent": {"P": 15.0, "S": 30.0, "Si": 5.0, "Te": 50.0}, "how_its_cells_were_made": "A learned potential (a NEP) cooled 6 melts of about 100 atoms (starting temperature 1200 K) at 0.7 K/ps, under 0.3 GPa, and another, PET-MAD, annealed them. VASP, in r²SCAN+rVV10 without spin, then relaxed each glass's atoms and volume at 0 K. The melts were cooled under a load, which was chosen to bring six trial glasses near their measured densities. So fast a quench leaves more disorder than a real glass has, and the composition may really crystallise or unmix.", "caution": "Some of these results are doubtful; see the notes after them.", "cell": "Number 4 of 6. One cell's values scatter about the glass's.", "atoms_in_the_cell": {"P": 16, "S": 31, "Si": 5, "Te": 52}, "structure": {"method": "A learned potential's quench, last relaxed in r²SCAN+rVV10 by our DFT code.", "cubic_cell_side_angstrom": 14.862, "positions_angstrom": {"P": [[6.42, 3.51, 1.53], [14.86, 14.52, 2.29], [6.07, 9.46, 0.15], [14.16, 6.73, 14.33], [5.58, 11.38, 1.4], [5.76, 3.27, 14.13], [5.39, 4.96, 8.89], [7.68, 11.67, 11.8], [3.01, 14.7, 0.61], [1.05, 0.98, 0.73], [12.48, 8.98, 13.95], [5.05, 14.63, 7.76], [6.96, 5.99, 10.16], [7.24, 5.45, 0.75], [2.83, 12.97, 2.14], [6.48, 7.2, 2.12]], "S": [[6.82, 13.55, 8.36], [3.35, 14.23, 13.6], [3.49, 11.31, 0.97], [3.81, 6.42, 8.95], [13.29, 10.61, 0.08], [0.13, 7.83, 12.65], [8.46, 7.86, 12.37], [6.17, 13.08, 0.33], [4.78, 8.01, 1.13], [8.59, 11.1, 13.72], [1.14, 5.65, 14.73], [4.75, 3.94, 10.76], [8.3, 4.54, 9.47], [1.46, 4.94, 11.27], [8.97, 10.73, 10.33], [3.65, 7.06, 12.44], [7.34, 7.84, 9.08], [1.5, 2.63, 2.04], [6.07, 10.3, 11.44], [5.56, 1.81, 7.74], [3.62, 3.44, 14.18], [6.16, 11.45, 3.26], [4.5, 0.98, 1.62], [6.41, 5.28, 13.68], [10.65, 8.48, 0.11], [9.22, 5.43, 0.73], [11.49, 9.77, 12.2], [4.64, 4.29, 2.48], [7.72, 8.76, 1.32], [13.02, 14.31, 1.29], [0.79, 12.6, 1.68]], "Si": [[9.71, 9.33, 13.27], [3.49, 2.87, 1.36], [3.42, 5.61, 10.88], [1.66, 6.4, 12.82], [7.7, 9.07, 10.78]], "Te": [[4.15, 14.64, 10.14], [12.88, 12.67, 7.2], [8.9, 3.72, 6.23], [0.24, 7.7, 4.53], [12.98, 5.5, 1.97], [5.25, 2.42, 5.41], [12.19, 5.54, 7.63], [12.76, 9.69, 4.03], [13.27, 9.11, 9.23], [0.11, 13.8, 12.82], [0.12, 5.42, 7.81], [14.8, 0.34, 9.43], [14.2, 1.17, 6.51], [11.66, 14.16, 3.45], [8.09, 13.76, 1.8], [13.93, 5.2, 4.64], [10.73, 11.31, 2.69], [8.77, 1.18, 0.51], [7.04, 8.61, 5.53], [1.85, 0.68, 5.44], [8.29, 0.45, 9.22], [10.07, 4.36, 11.18], [12.27, 13.34, 13.0], [2.65, 3.31, 5.82], [3.54, 9.51, 4.72], [13.61, 2.69, 10.29], [11.19, 14.25, 10.36], [9.63, 7.29, 6.56], [8.29, 1.33, 4.98], [2.29, 1.72, 9.97], [10.1, 0.62, 12.81], [12.57, 2.81, 1.42], [14.42, 9.01, 1.88], [0.79, 8.1, 8.4], [12.53, 4.67, 13.47], [14.59, 11.51, 11.08], [10.15, 7.03, 3.92], [11.47, 10.28, 7.1], [10.29, 14.39, 6.23], [5.93, 6.09, 5.84], [12.41, 2.06, 4.12], [7.47, 1.02, 11.75], [9.08, 4.45, 3.54], [14.05, 2.42, 13.09], [9.33, 11.36, 5.05], [3.24, 6.77, 5.03], [11.5, 6.53, 10.15], [0.32, 11.72, 5.87], [11.38, 1.41, 8.05], [5.05, 10.16, 6.86], [2.04, 12.82, 7.75], [2.1, 10.97, 9.85]]}}, "density": {"method": "The volume that VASP's r²SCAN+rVV10 gave after the learned potential's quench.", "known_error": "It was about 4% under the measured density in 32 chalcogenide glasses and films.", "g_per_cm3": 4.18}, "thermal_conductivity": {"method": "Calculated by the harmonic theory of Allen and Feldman, in r²SCAN+rVV10 without spin, by our plane-wave PAW DFT code. That relaxed the cell's atoms again at its volume, to 0.003 eV/Å, and found its force constants by perturbation theory, at 300 eV and Γ. They were interpolated to 4×4×4 wavevectors. The long-ranged forces of the Born charges are left out in this cell, where the filled and empty levels at that k-point, which may be a defect's, lie within 0.5 eV, and the levels there are smeared by 0.05 eV. A mode's diffusivity sums its couplings to the others by the heat flux, and we gave that sum's delta function a Gaussian's standard deviation of 0.4 meV, which is four spacings of the lower half of the modes. The modes have Bose–Einstein statistics, and the structure is frozen at every temperature. Anharmonicity, the long free paths of sound waves, any electrons' heat and a film's interfaces are left out.", "known_error": "It usually reads low, and it failed its check on changes. For about 35 chalcogenide glasses and films at room temperature, it gave a median of about 0.75 of the measured value, and 0.6 to 1.15 for eight in ten. Most bulk selenides read about 0.7, as did Ge₂Sb₂Te₅, the best-measured film, while one laboratory's films and two Te-rich glasses mostly read high. It followed the changes among bulk Ge–Ga–Se glasses, but among like tellurides it did worse than assuming none. Other temperatures are unchecked, and many such glasses soften or crystallise below 600 K.", "at_300_k_w_per_m_k": 0.128, "along_x_y_and_z_at_300_k_w_per_m_k": [0.154, 0.125, 0.106], "by_temperature_w_per_m_k": {"100 K": 0.119, "150 K": 0.124, "200 K": 0.126, "250 K": 0.128, "300 K": 0.128, "400 K": 0.129, "500 K": 0.129, "600 K": 0.13}}, "notes_on_the_results": {"caution": ["Some or all of this glass's cells have partly unmixed, into domains about as wide as a cell. So the values can depend on the cell's size, and needn't be a uniform glass's. "]}, "run_times": ["r²SCAN+rVV10 relaxation, perturbation theory and Allen–Feldman sums in our DFT code (104 atoms): 1,101 s on 16 vCPUs (AMD EPYC)."]}